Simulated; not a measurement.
{"formula": "Cu3(SeO3)2F2", "space_group": "C2/m", "property": "infrared spectrum", "method": {"name": "r²SCAN+rVV10, from the harmonic vibrations at Γ and the Born charges, with those charges from Berry phases, and with the electronic permittivity in HSE06", "program": "dft", "known_error": "In our tests of r²SCAN on 200 measured infrared and Raman lines of 41 crystals, half of the frequencies were within 1.6% and nine in ten within 7%, soft ones worst, but no intensity was compared with a measurement; none of those tests was on a magnet."}, "notes": ["In our tests HSE06's electronic permittivity was 5% below the measured one in MnO, and 7 to 25% below PBEsol+U's in four oxides.", "By symmetry, the optical modes are 11Ag + 7Bg, seen in Raman spectra alone; and 7Au + 11Bu, seen in infrared spectra alone.", "Only a few kinds of bond are examined in naming a mode's motion, so it may also stretch others.", "The lines are at their harmonic, transverse frequencies. Stability away from Γ wasn't calculated. Intensities are areas, averaged over directions and for a mole of the formula as it's written. A relative one has the largest as 100, and is null where symmetry forbids the line. Brackets give the direction of the field that is absorbed. Only the main shares of the kinetic energy are given.", "The remaining notes are on the crystal's structure and ground state.", "r²SCAN binds monovalent Cu in oxides too weakly against divalent Cu and the metal, by about 0.1 eV for each Cu atom in our test against measurement. So it makes Cu₂O unstable against CuO and Cu, though the real one is stable.", "Without a U, the gap in r²SCAN+rVV10 of a compound with moments on an open d shell can be several times too narrow.", "r²SCAN+rVV10 can choose the wrong magnetic order, or give one to a crystal that really has none."], "caution": "Some of these results are doubtful; see the notes after them.", "values": {"infrared_active_lines": 18, "strongest_line_cm-1": 749, "its_intensity_km_per_mol": 1204, "total_intensity_km_per_mol": 5568, "highest_polar_longitudinal_frequency_cm-1": 872, "lines": [{"frequency_cm-1": 34, "symmetry": "Bu (⊥ b)", "relative_intensity": 13, "raman_active": false, "kinetic_energy": "F 70%, Cu 29%"}, {"frequency_cm-1": 39, "symmetry": "Au (∥ b)", "relative_intensity": 3, "raman_active": false, "kinetic_energy": "F 46%, Se 26%, O 17%"}, {"frequency_cm-1": 51, "symmetry": "Bg", "relative_intensity": null, "raman_active": true, "kinetic_energy": "O 75%"}, {"frequency_cm-1": 55, "symmetry": "Ag", "relative_intensity": null, "raman_active": true, "kinetic_energy": "Cu 60%, F 31%"}, {"frequency_cm-1": 81, "symmetry": "Bg", "relative_intensity": null, "raman_active": true, "kinetic_energy": "Se 57%, O 31%"}, {"frequency_cm-1": 92, "symmetry": "Bu (⊥ b)", "relative_intensity": 11, "raman_active": false, "kinetic_energy": "Cu 86%"}, {"frequency_cm-1": 120, "symmetry": "Bg", "relative_intensity": null, "raman_active": true, "kinetic_energy": "F 78%"}, {"frequency_cm-1": 123, "symmetry": "Ag", "relative_intensity": null, "raman_active": true, "kinetic_energy": "F 46%, Se 20%, O 20%"}, {"frequency_cm-1": 145, "symmetry": "Ag", "relative_intensity": null, "raman_active": true, "kinetic_energy": "Cu 53%, F 24%, O 20%"}, {"frequency_cm-1": 146, "symmetry": "Au (∥ b)", "relative_intensity": 2, "raman_active": false, "kinetic_energy": "O 95%"}, {"frequency_cm-1": 147, "symmetry": "Bu (⊥ b)", "relative_intensity": 1, "raman_active": false, "kinetic_energy": "Cu 38%, Se 33%, F 19%"}, {"frequency_cm-1": 182, "symmetry": "Ag", "relative_intensity": null, "raman_active": true, "kinetic_energy": "Se 54%, O 26%"}, {"frequency_cm-1": 187, "symmetry": "Au (∥ b)", "relative_intensity": 6, "raman_active": false, "kinetic_energy": "Cu 45%, F 42%"}, {"frequency_cm-1": 188, "symmetry": "Bu (⊥ b)", "relative_intensity": 5, "raman_active": false, "kinetic_energy": "Cu 53%, Se 20%, O 16%"}, {"frequency_cm-1": 219, "symmetry": "Ag", "relative_intensity": null, "raman_active": true, "kinetic_energy": "Se 50%, O 45%"}, {"frequency_cm-1": 252, "symmetry": "Ag", "relative_intensity": null, "raman_active": true, "kinetic_energy": "Cu 31%, O 31%, Se 28%"}, {"frequency_cm-1": 254, "symmetry": "Bg", "relative_intensity": null, "raman_active": true, "kinetic_energy": "Cu 59%, O 23%"}, {"frequency_cm-1": 258, "symmetry": "Bu (⊥ b)", "relative_intensity": 10, "raman_active": false, "kinetic_energy": "O 76%"}, {"frequency_cm-1": 279, "symmetry": "Au (∥ b)", "relative_intensity": 19, "raman_active": false, "kinetic_energy": "Cu 53%, O 45%"}, {"frequency_cm-1": 302, "symmetry": "Au (∥ b)", "relative_intensity": 0, "raman_active": false, "kinetic_energy": "O 41%, Cu 34%, Se 22%"}, {"frequency_cm-1": 320, "symmetry": "Bg", "relative_intensity": null, "raman_active": true, "kinetic_energy": "O 83%"}, {"frequency_cm-1": 353, "symmetry": "Bu (⊥ b)", "relative_intensity": 1, "raman_active": false, "kinetic_energy": "Cu 64%, Se 28%"}, {"frequency_cm-1": 447, "symmetry": "Ag", "relative_intensity": null, "raman_active": true, "kinetic_energy": "O 54%, F 37%"}, {"frequency_cm-1": 450, "symmetry": "Bu (⊥ b)", "relative_intensity": 11, "raman_active": false, "kinetic_energy": "O 62%, F 27%"}, {"frequency_cm-1": 452, "symmetry": "Bg", "relative_intensity": null, "raman_active": true, "kinetic_energy": "O 87%"}, {"frequency_cm-1": 497, "symmetry": "Bu (⊥ b)", "relative_intensity": 75, "raman_active": false, "kinetic_energy": "F 44%, Cu 28%, O 24%"}, {"frequency_cm-1": 516, "symmetry": "Au (∥ b)", "relative_intensity": 9, "raman_active": false, "kinetic_energy": "O 83%"}, {"frequency_cm-1": 518, "symmetry": "Ag", "relative_intensity": null, "raman_active": true, "kinetic_energy": "F 41%, O 34%, Cu 21%"}, {"frequency_cm-1": 583, "symmetry": "Bu (⊥ b)", "relative_intensity": 71, "raman_active": false, "kinetic_energy": "O 78%"}, {"frequency_cm-1": 596, "symmetry": "Ag", "relative_intensity": null, "raman_active": true, "kinetic_energy": "O 85%"}, {"frequency_cm-1": 626, "symmetry": "Bg", "relative_intensity": null, "raman_active": true, "kinetic_energy": "O 88%", "motion": "stretches Se–O"}, {"frequency_cm-1": 641, "symmetry": "Au (∥ b)", "relative_intensity": 92, "raman_active": false, "kinetic_energy": "O 88%", "motion": "stretches Se–O"}, {"frequency_cm-1": 739, "symmetry": "Ag", "relative_intensity": null, "raman_active": true, "kinetic_energy": "O 91%", "motion": "stretches Se–O"}, {"frequency_cm-1": 749, "symmetry": "Bu (⊥ b)", "relative_intensity": 100, "raman_active": false, "kinetic_energy": "O 88%", "motion": "stretches Se–O"}, {"frequency_cm-1": 819, "symmetry": "Bu (⊥ b)", "relative_intensity": 34, "raman_active": false, "kinetic_energy": "O 92%", "motion": "stretches Se–O"}, {"frequency_cm-1": 851, "symmetry": "Ag", "relative_intensity": null, "raman_active": true, "kinetic_energy": "O 91%", "motion": "stretches Se–O"}]}, "structure": {"cell": {"a": 8.665, "b": 6.171, "c": 6.677, "beta": 109.04}, "sites": [["Cu", "2a", 0, 0, 0], ["Cu", "4i", 0.4583, 0, 0.2387], ["Se", "4i", 0.1587, 0, 0.6939], ["O", "4i", 0.3513, 0, 0.8562], ["O", "8j", 0.0674, 0.1916, 0.8134], ["F", "4i", 0.3151, 0, 0.393]], "relaxed_in": "r²SCAN+rVV10", "starting_structure": "a calculated one, made by putting other elements into a structure from the Materials Project or the Crystallography Open Database and relaxing it with the learned potential PET-OMat"}, "ground_state": {"method": "r²SCAN+rVV10", "program": "dft", "energy_above_hull_meV_per_atom": 61, "magnetic_order": "antiferromagnetic"}, "notes_on_the_results": {"notes": ["The second strongest line, at 641 cm⁻¹, is 92% as strong as the strongest, so a small error could make them change places.", "The Born charges, as means over directions and each element's atoms, are 2.07 for Cu, 2.93 for Se, −1.56 for O and −1.37 for F. A line's dipole needn't follow from the mean Born charges, since their principal values run from 1.00 to 2.96 for Cu, from 2.28 to 4.10 for Se, from −3.18 to −0.72 for O and from −2.08 to −0.97 for F.", "The polar mode at 34 cm⁻¹ is so soft that a small error in the forces would move it far."]}, "run_times": {"this_property": ["r²SCAN+rVV10 finite-difference Γ-point phonons with their ground state, 2 runs (26 atoms, spin-polarised): 7.5 min (72 k-points) and 34 min (288 k-points) on 16 vCPUs (AMD EPYC).", "r²SCAN+rVV10 single point with Berry-phase polarisation, 25 runs (26 atoms, 180 k-points, spin-polarised): 23 s to 1.9 min each on 16 vCPUs (AMD EPYC), summing to 34 min.", "HSE06 single point (26 atoms, 30 k-points, spin-polarised): 65 s on 16 vCPUs (AMD EPYC).", "HSE06 DFPT permittivity and Born charges with their ground state (26 atoms, 30 k-points, further k-points of its own for the field's response, spin-polarised): 7.5 min on 32 vCPUs (AMD EPYC).", "Together these used 24 vCPU-hours."]}}